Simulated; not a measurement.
{"material": "amorphous SiO₂/largely crystalline HfO₂ with an oxide layer of 50% Be and 50% P", "family": "dipole layers between amorphous silica and largely crystalline hafnia", "design": {"dopant": "Be", "codopant": "P", "share": 50}, "added_cations_1e14_per_cm2": {"Be": 3.63, "P": 3.63}, "method": "Learned potentials made this structure. NEP89 quenched the two films, and PET-MAD relaxed them, and then, with every mass set to 25 u, melted the middle of the stack at 5000 K, held it at 3200 K for 4.5 ps, cooled it to 1400 K in 9 ps and then to 100 K, and relaxed it. r²SCAN at 500 eV (PAW, Γ point, dipole correction) then relaxed it for up to 12 steps, towards 0.12 eV/Å. Atoms tagged 0 stayed where the potentials put them, and those tagged 2 moved as one body. The undoped stacks' and crystalline oxides' values were calculated beforehand in the DFT code, with the same PAW files. A threshold shift is the vacuum step of a blank, which is the same stack with a layer of HfO₂, less this stack's. In trials with P alone, no chain of bonds joined the silica to the hafnia in 3 of 16 cells. The shift of such a cell is that of two separate faces with the oxide between them, and not of a bonded gate stack.", "check_against_measurements": "This method missed its check: for six elements, differences between mean shifts were 0.32 V off, where 0.25 was allowed and predicting no change gives 0.44. That supports a large change's direction, and not its size. The other quantities are unchecked. No measured shift was compared for Be. No measured shift was compared for P.", "limits": "There is no silicon channel, gate metal or fixed charge, and the layer was put at the interface by hand. The potentials have no explicit long-range electrostatics. PET-MAD's energies favour large dipoles more than r²SCAN's do, so it probably exaggerates differences between layers. The slab's free faces can set its gap. The melt's height is fixed by an assumed volume for each oxide, which the added thickness mostly repeats.", "note": "This is one small glass. Its step scatters from glass to glass by 0.6 to 1.2 V, depending on the layer, so only the mean of many is a prediction. A state's shares are as the DFT code divides it among the atoms, and another division would give other shares.", "zero_of_the_shifts": "The blank only adds HfO₂ to HfO₂, which should shift nothing, yet its vacuum step lies 0.26 ± 0.05 V from that of the stack with no layer, for an unknown cause. So the zero of these shifts is unsure by about that much, and those from the blank were mostly more negative than the measured ones. This layer's mean shift is negative from the blank and positive from the stack with no layer, so the calculation doesn't show which way it moves a threshold.", "threshold_shift_of_all_cells_V": {"mean": -0.254, "standard_error": 0.106, "cells": 126, "mean_from_the_stack_with_no_layer": 0.026}, "r2SCAN": {"vacuum_step_hafnia_less_silica_eV": 2.685, "slab_gap_eV": 0.971, "highest_filled_state_shares": {"Si": 0.0, "O": 0.96, "Hf": 0.04, "P": 0.0, "Be": 0.0}, "lowest_empty_state_shares": {"Si": 0.41, "O": 0.59, "Hf": 0.0, "P": 0.0, "Be": 0.0}, "threshold_shift_V": -3.647, "largest_force_left_eV_per_angstrom": 0.105, "dopants": {"Be": {"effective_coordination_number": 2.97, "oxygen_bond_angstrom": 1.55, "share_of_its_oxygens_on_Si": 0.1, "share_of_its_oxygens_on_Hf": 0.3}, "P": {"effective_coordination_number": 3.98, "oxygen_bond_angstrom": 1.539, "share_of_its_oxygens_on_Si": 0.0, "share_of_its_oxygens_on_Hf": 0.62}}, "Si_O_Si_bridges": 47, "oxygens_on_one_Si": 1, "O_O_bonds": 0}, "structure_from_the_learned_potentials": {"cell_angstrom": [10.5, 10.5, 29.0], "elements": "Si O Si O O Si Si O Si O O O O Si O Si O O O O Si O Si O O Si Si Si O O O O Si O O Si O O O Si O O O Si O Si O O O O O O O Si Si O O O O O O O Si Si Si O Si O O Si O O Hf Hf Hf Hf Hf O O O Hf Hf O Hf Hf O O O O O O Hf O O O O O O Hf Hf O Hf O O O O O O Hf O O O Hf O Hf O Hf Hf O O O O O Hf O Hf O O O O O Hf Hf O Hf Hf O O O O O O O O O O O P O O O P Be O O Be Be Be O O P P O O O O", "tags": "1111001010010000000001011110000101010010101000101011001100011111111100112221222221112211211212121111121211121212221211212212121212211221211121221111111111111111111111", "positions_angstrom": [[7.031, 4.75, 9.086], [5.053, 2.464, 11.779], [1.218, 0.823, 11.675], [10.46, 9.083, 14.63], [0.617, 8.298, 5.752], [5.634, 7.336, 8.433], [5.322, 4.057, 11.428], [6.863, 6.361, 8.883], [10.17, 9.227, 13.097], [8.092, 10.269, 7.829], [0.619, 5.64, 5.888], [5.132, 8.035, 9.803], [3.835, 1.949, 5.262], [0.667, 4.243, 6.718], [4.625, 6.351, 7.607], [8.202, 0.136, 6.234], [4.425, 3.103, 7.504], [7.179, 9.641, 5.422], [0.771, 4.534, 8.317], [8.822, 2.155, 8.463], [4.677, 1.736, 8.342], [5.67, 4.171, 9.814], [8.435, 2.931, 7.096], [2.806, 9.019, 9.481], [6.64, 4.601, 12.21], [2.878, 6.053, 11.501], [4.042, 1.315, 11.263], [1.352, 7.004, 6.348], [7.817, 1.752, 6.111], [5.42, 7.312, 5.261], [9.778, 3.491, 6.396], [1.002, 9.867, 12.306], [3.579, 0.453, 5.905], [8.167, 2.581, 12.2], [2.006, 3.444, 6.286], [3.975, 8.736, 10.66], [9.753, 10.49, 5.754], [1.272, 7.04, 7.982], [3.356, 7.623, 11.656], [5.799, 8.831, 5.827], [4.387, 10.184, 11.29], [2.869, 7.014, 5.8], [2.633, 1.481, 12.04], [7.788, 0.97, 8.877], [6.238, 1.427, 8.666], [0.658, 9.84, 6.25], [8.218, 4.388, 10.138], [2.009, 0.063, 5.696], [10.488, 6.304, 10.239], [0.725, 9.852, 7.859], [8.171, 0.644, 10.414], [8.966, 10.318, 12.718], [3.978, 0.544, 7.483], [3.627, 3.347, 6.108], [10.388, 6.273, 11.877], [1.235, 0.644, 10.014], [5.976, 8.555, 7.42], [4.214, 4.76, 5.509], [7.401, 4.099, 7.619], [1.464, 5.856, 12.4], [9.968, 7.739, 12.39], [3.806, 1.674, 9.695], [8.15, 4.159, 11.764], [1.097, 5.9, 9.131], [8.879, 1.171, 11.807], [4.055, 4.999, 11.795], [1.709, 10.034, 9.058], [9.349, 5.106, 12.342], [4.566, 9.791, 5.344], [4.319, 6.324, 6.004], [10.421, 1.738, 11.779], [2.485, 5.785, 9.948], [6.793, 4.425, 22.207], [9.38, 2.672, 23.306], [4.13, 9.674, 23.299], [2.549, 4.516, 18.19], [9.382, 9.672, 23.303], [8.233, 0.925, 23.731], [5.384, 6.173, 21.723], [2.662, 6.174, 21.918], [1.546, 4.425, 22.21], [5.483, 6.379, 19.538], [2.95, 6.298, 16.846], [0.05, 2.807, 19.565], [9.379, 6.171, 23.305], [5.424, 4.428, 23.682], [7.461, 8.012, 15.833], [1.25, 4.485, 20.018], [0.173, 7.927, 23.672], [3.469, 3.674, 16.596], [3.649, 3.164, 19.163], [1.546, 7.925, 22.202], [10.214, 1.87, 15.858], [8.232, 4.425, 23.734], [2.445, 9.73, 18.626], [0.173, 4.42, 23.68], [5.608, 10.274, 15.444], [1.249, 1.234, 20.045], [2.606, 7.796, 18.383], [2.73, 1.244, 18.66], [4.863, 0.92, 17.852], [6.795, 7.92, 22.204], [0.594, 5.555, 17.696], [2.659, 2.677, 21.922], [4.165, 0.775, 20.1], [6.524, 5.998, 17.907], [4.732, 7.004, 15.142], [0.135, 2.667, 21.724], [5.448, 2.419, 19.573], [7.914, 6.171, 21.912], [6.484, 7.995, 20.18], [5.38, 2.683, 21.723], [6.796, 0.925, 22.204], [2.659, 9.676, 21.911], [8.695, 8.536, 17.239], [5.422, 0.926, 23.671], [7.653, 4.424, 18.178], [5.599, 9.821, 19.543], [8.233, 7.918, 23.731], [4.655, 8.186, 18.471], [7.909, 2.676, 21.917], [2.983, 7.928, 23.729], [6.775, 0.915, 20.059], [4.13, 2.676, 23.308], [9.052, 7.285, 18.727], [1.544, 0.924, 22.204], [9.091, 2.25, 18.119], [2.983, 0.923, 23.73], [1.357, 7.517, 19.931], [0.132, 9.676, 21.718], [5.424, 7.925, 23.675], [5.777, 1.557, 16.207], [5.7, 8.601, 16.409], [2.982, 4.428, 23.739], [4.131, 6.175, 23.308], [10.344, 6.18, 19.673], [5.382, 9.67, 21.716], [6.926, 9.371, 17.923], [9.159, 4.452, 19.572], [6.395, 4.4, 19.993], [0.139, 6.17, 21.725], [1.326, 2.858, 18.031], [0.173, 0.92, 23.678], [7.906, 9.672, 21.922], [3.375, 8.631, 16.26], [8.99, 4.727, 16.609], [3.538, 5.986, 19.243], [10.264, 5.507, 16.334], [2.084, 7.084, 14.692], [0.959, 8.464, 17.04], [9.441, 10.436, 17.258], [3.331, 3.334, 15.1], [1.249, 1.729, 15.916], [9.915, 6.942, 15.928], [0.635, 4.914, 15.237], [1.802, 5.49, 14.339], [1.655, 9.818, 17.234], [0.582, 8.032, 15.574], [1.948, 0.707, 16.781], [3.102, 4.62, 14.292], [3.321, 7.22, 15.639], [9.146, 1.379, 16.816], [6.352, 2.994, 17.75], [4.689, 2.633, 14.808], [7.802, 1.479, 16.085], [2.143, 2.42, 14.858]]}, "structure_after_r2SCAN": {"cell_angstrom": [10.5, 10.5, 29.0], "elements": "Si O Si O O Si Si O Si O O O O Si O Si O O O O Si O Si O O Si Si Si O O O O Si O O Si O O O Si O O O Si O Si O O O O O O O Si Si O O O O O O O Si Si Si O Si O O Si O O Hf Hf Hf Hf Hf O O O Hf Hf O Hf Hf O O O O O O Hf O O O O O O Hf Hf O Hf O O O O O O Hf O O O Hf O Hf O Hf Hf O O O O O Hf O Hf O O O O O Hf Hf O Hf Hf O O O O O O O O O O O P O O O P Be O O Be Be Be O O P P O O O O", "tags": "1111001010010000000001011110000101010010101000101011001100011111111100112221222221112211211212121111121211121212221211212212121212211221211121221111111111111111111111", "positions_angstrom": [[7.008, 4.743, 9.095], [5.059, 2.459, 11.764], [1.183, 0.893, 11.622], [10.433, 9.199, 14.523], [0.617, 8.298, 5.752], [5.634, 7.336, 8.433], [5.284, 4.058, 11.432], [6.863, 6.361, 8.883], [10.122, 9.273, 13.007], [8.092, 10.269, 7.829], [0.619, 5.64, 5.888], [5.083, 8.059, 9.765], [3.835, 1.949, 5.262], [0.667, 4.243, 6.718], [4.625, 6.351, 7.607], [8.202, 0.136, 6.234], [4.425, 3.103, 7.504], [7.179, 9.641, 5.422], [0.771, 4.534, 8.317], [8.822, 2.155, 8.463], [4.677, 1.736, 8.342], [5.636, 4.181, 9.805], [8.435, 2.931, 7.096], [2.711, 9.006, 9.572], [6.594, 4.638, 12.189], [2.832, 6.048, 11.519], [4.032, 1.317, 11.27], [1.352, 7.004, 6.348], [7.817, 1.752, 6.111], [5.42, 7.312, 5.261], [9.778, 3.491, 6.396], [0.917, 9.893, 12.123], [3.579, 0.453, 5.905], [8.124, 2.619, 12.198], [2.006, 3.444, 6.286], [3.95, 8.726, 10.692], [9.753, 10.49, 5.754], [1.272, 7.04, 7.982], [3.384, 7.593, 11.683], [5.799, 8.831, 5.827], [4.373, 10.185, 11.28], [2.869, 7.014, 5.8], [2.61, 1.502, 12.011], [7.788, 0.97, 8.877], [6.238, 1.427, 8.666], [0.658, 9.84, 6.25], [8.186, 4.37, 10.135], [2.009, 0.063, 5.696], [10.419, 6.329, 10.167], [0.725, 9.852, 7.859], [8.151, 0.674, 10.409], [8.916, 10.365, 12.673], [3.978, 0.544, 7.483], [3.627, 3.347, 6.108], [10.328, 6.328, 11.814], [1.24, 0.769, 9.939], [5.976, 8.555, 7.42], [4.214, 4.76, 5.509], [7.401, 4.099, 7.619], [1.374, 5.922, 12.287], [9.887, 7.798, 12.288], [3.82, 1.682, 9.693], [8.107, 4.193, 11.773], [1.083, 5.907, 9.135], [8.85, 1.226, 11.805], [3.988, 4.957, 11.774], [1.636, 10.027, 9.118], [9.293, 5.168, 12.3], [4.566, 9.791, 5.344], [4.319, 6.324, 6.004], [10.386, 1.804, 11.737], [2.469, 5.816, 9.94], [6.448, 4.579, 22.178], [9.035, 2.826, 23.277], [3.784, 9.828, 23.27], [2.232, 4.632, 18.17], [9.037, 9.825, 23.274], [7.888, 1.079, 23.702], [5.038, 6.326, 21.694], [2.317, 6.328, 21.889], [1.201, 4.579, 22.181], [5.155, 6.53, 19.512], [2.702, 6.418, 16.787], [-0.283, 2.941, 19.527], [9.034, 6.324, 23.276], [5.079, 4.581, 23.653], [7.157, 8.167, 15.8], [0.923, 4.624, 19.966], [-0.172, 8.081, 23.643], [3.121, 3.728, 16.538], [3.335, 3.292, 19.099], [1.201, 8.079, 22.173], [9.909, 2.019, 15.758], [7.887, 4.579, 23.705], [2.238, 9.855, 18.55], [-0.172, 4.574, 23.651], [5.327, 10.429, 15.41], [0.914, 1.366, 19.994], [2.274, 7.909, 18.362], [2.396, 1.376, 18.639], [4.565, 1.041, 17.825], [6.45, 8.073, 22.175], [0.299, 5.747, 17.668], [2.314, 2.83, 21.893], [3.832, 0.947, 20.077], [6.198, 6.161, 17.867], [4.471, 7.127, 15.067], [-0.21, 2.821, 21.695], [5.132, 2.57, 19.564], [7.569, 6.324, 21.883], [6.14, 8.15, 20.144], [5.035, 2.836, 21.694], [6.451, 1.078, 22.175], [2.314, 9.829, 21.882], [8.348, 8.69, 17.237], [5.077, 1.08, 23.642], [7.314, 4.592, 18.148], [5.238, 9.968, 19.53], [7.888, 8.071, 23.702], [4.346, 8.304, 18.414], [7.563, 2.83, 21.888], [2.638, 8.082, 23.7], [6.43, 1.05, 20.015], [3.785, 2.83, 23.279], [8.741, 7.404, 18.678], [1.198, 1.078, 22.175], [8.8, 2.353, 18.045], [2.638, 1.077, 23.701], [1.025, 7.67, 19.885], [-0.214, 9.83, 21.689], [5.078, 8.079, 23.646], [5.472, 1.706, 16.207], [5.398, 8.762, 16.392], [2.637, 4.582, 23.71], [3.786, 6.329, 23.279], [10.017, 6.313, 19.665], [5.037, 9.824, 21.686], [6.608, 9.523, 17.896], [8.84, 4.591, 19.511], [6.075, 4.556, 19.948], [-0.207, 6.324, 21.696], [0.989, 3.002, 17.982], [-0.172, 1.073, 23.649], [7.56, 9.826, 21.893], [3.108, 8.773, 16.165], [8.682, 4.913, 16.587], [3.214, 6.116, 19.209], [9.961, 5.681, 16.324], [1.842, 7.165, 14.643], [0.733, 8.596, 16.994], [9.124, 10.56, 17.104], [3.029, 3.401, 15.044], [0.935, 1.859, 15.855], [9.637, 7.109, 15.858], [0.343, 5.034, 15.251], [1.582, 5.58, 14.516], [1.506, 9.927, 17.118], [0.336, 8.149, 15.568], [1.653, 0.855, 16.723], [2.822, 4.702, 14.242], [3.076, 7.345, 15.592], [8.844, 1.523, 16.723], [6.044, 3.139, 17.713], [4.388, 2.727, 14.731], [7.493, 1.652, 16.001], [1.839, 2.498, 14.749]]}, "run_times": ["melt and quench of 2 cells with the learned potential PET-MAD, 64 runs (166 atoms): 2,256 to 5,092 s each on 4 vCPUs (AMD EPYC, Intel Xeon).", "r²SCAN relaxation, 126 runs (166 atoms): 120 to 810 s each on 16 vCPUs (AMD EPYC, Intel Xeon).", "HSE06 single point, 4 runs (166 atoms): 592 to 668 s each on 16 vCPUs (AMD EPYC, Intel Xeon)."]}